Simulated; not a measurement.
{"formula": "Ba3(BO3)2", "space_group": "C2/m", "property": "orbital make-up of the electronic states", "method": {"name": "r²SCAN, with Löwdin's projections of the states", "program": "our DFT code", "known_error": "In our tests on 61 crystals, our DFT code and VASP agreed within 0.05 eV on a centre and 1 point on a share nine times in ten, but another choice of orbitals often changes a share by 10 to 60% of itself, and typically moves a centre by 0.1 eV, or by 0.3 for an early metal's d and 0.7 for a metal's p."}, "notes": ["Our DFT code projects the states on free atoms' orbitals, made orthogonal by Löwdin's method, and our own script averages over energy, so counts and shares are approximate.", "A shell's centre is the mean energy of the middle 80% of its filled states, over all its element's atoms, and its marks are the means around their 10% and 90% points. Its count includes its share of the bonds, so a formally empty shell has one too.", "What a shell has below the lowest energy that is counted, as in the 2s bands of N, O and F, is left out, so its count can be short.", "Energies are from the valence-band top, and states are counted down to −12 eV, or −17 for Ba 5p. A shell may have gaps between its marks, so its centre is a mean and needn't be a level. Weight in a distant band can pull a mark far out, and the centre too.", "The shares of the highest filled and the lowest empty state are means over any states that are degenerate with them. Those within 0.3 eV can differ, since a flatter band nearby can outweigh that state.", "The rest of the states lies in shells that aren't named, such as most elements' outer s, or in no orbital, as between the atoms. Most metals' empty p shells aren't projected on, so their neighbours' counts and shares take in part of that weight.", "The empty d shell of Ba is projected on for the shares, and not for the counts.", "The d shell of Ba is wide enough to take in part of the neighbours' states, so its weight in the filled states can be too high.", "These states are calculated without spin–orbit coupling, which would split Ba 5p.", "The remaining notes are on the crystal's structure and ground state.", "The gap in r²SCAN is typically 20 to 30% too narrow, by our tests."], "caution": "The crystal's structure or ground state is in some doubt; see the notes after the results.", "structure": {"cell": {"a": 9.878, "b": 5.462, "c": 7.24, "beta": 117.85}, "sites": [["Ba", "2a", 0, 0, 0], ["Ba", "4i", 0.1989, 0, 0.6708], ["B", "4i", 0.4614, 0, 0.2697], ["O", "4i", 0.3037, 0, 0.1667], ["O", "8j", 0.0433, 0.2816, 0.317]], "relaxed_in": "r²SCAN", "starting_structure": "a calculated one from the Alexandria database"}, "values": {"filled_shells": {"Ba 5p": {"electrons_per_atom": 5.9, "centre_eV": -10.91, "lower_mark_eV": -11.4, "upper_mark_eV": -9.7}, "B 2p": {"electrons_per_atom": 1.1, "centre_eV": -3.82, "lower_mark_eV": -5.0, "upper_mark_eV": -3.0}, "O 2p": {"electrons_per_atom": 5.2, "centre_eV": -2.23, "lower_mark_eV": -4.8, "upper_mark_eV": -0.5}}, "shares_within_0.3_eV_of_the_valence_band_top_percent": {"O 2p": 93, "Ba 5d": 4, "the rest": 3}, "shares_within_0.3_eV_of_the_conduction_band_bottom_percent": {"Ba 5d": 72, "O 2p": 7, "B 2p": 2, "the rest": 20}, "shares_of_the_highest_filled_state_percent": {"O 2p": 98, "the rest": 2}, "shares_of_the_lowest_empty_state_percent": {"Ba 5d": 71, "O 2p": 6, "B 2p": 1, "the rest": 23}}, "ground_state": {"method": "r²SCAN", "program": "our DFT code", "energy_above_hull_meV_per_atom": 32, "magnetic_order": "none"}, "notes_on_the_results": {"notes": ["The highest energy at which Ba 5p holds most of the states is −10.37 eV, and the next band begins 4.75 eV above that.", "The remaining notes are on the crystal's structure and ground state.", "The crystal lies 32 meV per atom above another structure of this formula, one from our own calculations in space group C2/c."]}, "run_times": {"this_property": ["Our DFT code, r²SCAN single point with density of states, 2 runs (11 atoms, 6×6×6 k-mesh, 13×13×13 k-mesh for the density of states): 26 to 32 s each on 16 vCPUs (AMD EPYC).", "Of these, the runs added for the analysis of the shells (methods run: r²SCAN) used 6.9 vCPU-minutes.", "Of these, the runs added for the analysis of the band edges (methods run: r²SCAN) used 8.5 vCPU-minutes.", "A calculation may also rest on runs that weren't added for it."]}}